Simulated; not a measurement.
{"formula": "CsRb2PuF6", "space_group": "P2_1/c", "property": "orbital make-up of the electronic states", "method": {"name": "r²SCAN+U (U = 1 eV on Pu), with Löwdin's projections of the states", "program": "dft", "known_error": "We haven't tested it with a U on an f shell, and without a U another choice of orbitals often changes a share by 10 to 60% of itself, and typically moves a centre by 0.1 eV, or by 0.3 for an early metal's d and 0.7 for a metal's p."}, "notes": ["The DFT code projects the states on free atoms' orbitals, made orthogonal by Löwdin's method, and our own script averages over energy, so counts and shares are approximate.", "A shell's centre is the mean energy of the middle 80% of its filled states, over all its element's atoms, and its marks are the means around their 10% and 90% points. Its count includes its share of the bonds, so a formally empty shell has one too.", "What a shell has below the lowest energy that is counted, as in the 2s bands of N, O and F, is left out, so its count can be short.", "Energies are from the valence-band top, and states are counted down to −12 eV, or −17 for Cs 5p and Rb 4p. A shell may have gaps between its marks, so its centre is a mean and needn't be a level. Weight in a distant band can pull a mark far out, and the centre too.", "The U lowers the filled states of the shell that it acts on and raises the empty ones, so these figures depend on its size.", "In reality the 5f states of Pu are much changed by spin–orbit coupling and by correlation, which are left out, so their figures are only a rough guide.", "The shares of the highest filled and the lowest empty state are means over any states that are degenerate with them. Those within 0.3 eV can differ, since a flatter band nearby can outweigh that state.", "The rest of the states lies in shells that aren't named, such as most elements' outer s, or in no orbital, as between the atoms. At the lowest empty state it is so large that the named shells are a poor description. Most metals' empty p shells aren't projected on, so their neighbours' counts and shares take in part of that weight.", "The empty d shell of Cs isn't projected on, so the other atoms' shares take in part of that weight.", "The d shell of Pu is wide enough to take in part of the neighbours' states, so its weight in the filled states can be too high.", "These states are calculated without spin–orbit coupling, which would split Cs 5p and Rb 4p.", "The remaining notes are on the crystal's structure and ground state.", "With spin–orbit coupling a gap in r²SCAN+U is usually too narrow, so it needn't be nearer the real one than the gap without.", "r²SCAN+U can choose the wrong magnetic order, or give one to a crystal that really has none."], "caution": "The crystal's structure or ground state is in some doubt; see the notes after the results.", "values": {"filled_shells": {"Cs 5p": {"electrons_per_atom": 5.9, "centre_eV": -8.92, "lower_mark_eV": -9.0, "upper_mark_eV": -8.0}, "Rb 4p": {"electrons_per_atom": 6.0, "centre_eV": -11.36, "lower_mark_eV": -11.4, "upper_mark_eV": -11.3}, "Pu 6d": {"electrons_per_atom": 1.0, "centre_eV": -5.55, "lower_mark_eV": -7.4, "upper_mark_eV": -5.2}, "Pu 5f": {"electrons_per_atom": 5.2, "centre_eV": -0.47, "lower_mark_eV": -2.9, "upper_mark_eV": 0.0}, "F 2p": {"electrons_per_atom": 5.7, "centre_eV": -5.06, "lower_mark_eV": -5.8, "upper_mark_eV": -4.6}}, "shares_within_0.3_eV_of_the_valence_band_top_percent": {"Pu 5f": 96, "F 2p": 3, "the rest": 1}, "shares_within_0.3_eV_of_the_conduction_band_bottom_percent": {"Pu 5f": 91, "F 2p": 5, "the rest": 4}, "shares_of_the_highest_filled_state_percent": {"Pu 5f": 97, "F 2p": 2, "the rest": 1}, "shares_of_the_lowest_empty_state_percent": {"Pu 6d": 2, "the rest": 97}, "other_spins_edge_below_the_valence_band_top_eV": 4.39, "other_spins_edge_above_the_conduction_band_bottom_eV": 0.12, "top_and_bottom_have_opposite_spins": false}, "structure": {"cell": {"a": 6.803, "b": 7.15, "c": 11.487, "beta": 124.01}, "sites": [["Cs", "2a", 0, 0, 0], ["Rb", "4e", 0.2165, 0.0422, 0.7299], ["Pu", "2d", 0.5, 0, 0.5], ["F", "4e", 0.1833, 0.1558, 0.4706], ["F", "4e", 0.2329, 0.748, 0.8969], ["F", "4e", 0.4187, 0.1007, 0.2888]], "relaxed_in": "r²SCAN+U (U = 1 eV on Pu)", "starting_structure": "a calculated one from the Alexandria database"}, "ground_state": {"method": "r²SCAN+U", "program": "dft", "energy_above_hull_meV_per_atom": 34, "magnetic_order": "ferromagnetic", "kind_of_order_is_decided_in_this_method": false}, "notes_on_the_results": {"notes": ["The highest energy at which Cs 5p holds most of the states is −8.85 eV, and the next band begins 2.80 eV above that. The highest energy at which Rb 4p holds most of the states is −11.25 eV, and the next band begins 2.25 eV above that.", "The remaining notes are on the crystal's structure and ground state.", "The ground state's moments on plutonium are the spins alone, without the orbital moments that spin–orbit coupling brings. The real moments on plutonium, and their order, may be quite different, or they may vanish.", "The magnetic order is undecided, since the lowest states are too close to rank with confidence.", "The gap depends on the order: in r²SCAN+U and on the same k-points, another state, with opposed spins and no net moment, has a gap that is 0.06 eV wider.", "The electrons with a U may settle in several states, and this is the lowest that a search found in this cell."]}, "run_times": {"this_property": ["r²SCAN+U single point with density of states (20 atoms, 48 k-points, 384-point k-mesh for the density of states, spin-polarised): 2.4 min on 16 vCPUs (Intel Xeon)."]}}